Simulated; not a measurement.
{"formula": "TiO2", "space_group": "I4_1/amd", "property": "point defect", "of": {"defect": "interstitial H"}, "method": {"name": "HSE06 supercell at one k-point, with the atoms relaxed from where r²SCAN left them after a search in PBEsol, and corrected for its size, with r²SCAN's changes of energy in a larger supercell of 144 atoms", "program": "VASP 6.6.1, with our DFT code for the band gap and the permittivities, and pydefect 0.10.1 for the correction", "known_error": "Hydrogen's levels were 0.09 eV from measured ones on average in eight semiconductors, though in wide gaps it came out deep where a shallow state is also seen; those tests had no larger supercell and no relaxation in the hybrid."}, "notes": ["Charges from +1 to −1 were calculated, in a supercell of 72 atoms whose images lie 9.6 Å apart. There, at one mean-value k-point, away from Γ, VASP relaxed eleven defect structures with PBEsol, and then, with r²SCAN, the best at each charge that the defect held. A relaxation stops, often at its first step in the second functional, once it is predicted to gain under 4 meV more in the first or 8 meV in the second, and that gain is counted. One that runs out of steps may have up to 50 meV left. The size correction (after Kumagai and Oba) uses a static permittivity of 27 to 57 by axis.", "Only the nearest neighbours are listed, so longer bonds may be left out.", "A shallow level's depth isn't the hybrid's own, since the model takes its mass and permittivity from the study in r²SCAN. In such a compound of Ti, HSE06's gap may be too wide as well as too narrow, and the levels' depths err with it.", "The remaining notes are on the crystal's structure and ground state.", "The gap in r²SCAN is typically 20 to 30% too narrow, by our tests."], "caution": "Some of these results are doubtful; see the notes after them.", "values": {"host_band_gap_eV": 3.67, "stable_charges": [1, 0], "transition_levels": [{"charges": "+1/0", "above_valence_band_eV": 3.67, "below_conduction_band_eV": 0.0, "kind": "shallow donor"}]}, "structure": {"origin_choice": 2, "cell": {"a": 3.778, "c": 9.583}, "sites": [["Ti", "4a", 0, 0.75, 0.125], ["O", "8e", 0, 0.25, 0.0823]], "relaxed_in": "r²SCAN", "starting_structure": "a measured one from the Crystallography Open Database"}, "ground_state": {"method": "r²SCAN", "program": "our DFT code", "energy_above_hull_meV_per_atom": 0, "magnetic_order": "none"}, "notes_on_the_results": {"notes": ["VASP then relaxed the perfect cell and four of the defect's structures in HSE06, on the same lattice. The perfect cell's atoms moved by up to 0.01 Å, which gained 0.03 eV, and the defect's structures were given the same moves beforehand. The valence-band top is the perfect cell's highest level, moved by r²SCAN's step from its k-point to the true top. The gap of 3.67 eV is HSE06's by our DFT code on r²SCAN's structure, plus the 0.03 eV by which relaxing widened it at the cell's k-point.", "With r²SCAN, VASP also relaxed the states that are stable or nearly so in a larger supercell, of 144 atoms whose images lie 12.2 Å apart, and corrected them likewise. That changed their energies by +0.03 eV at +1. HSE06 wasn't run in that cell, and its energies at those charges are given the same changes.", "As the Fermi level rises through the gap, the defect's charge goes from +1 to 0. (+1/0) is shallow: no deeper state of its electron was found, and a hydrogen-like model with a calculated band mass of 0.63 free-electron masses binds it by under 0.01 eV. No negative state was found to be stable in the gap.", "Counting from the valence-band top, the study from r²SCAN's energies, in HSE06's gap of 3.64 eV on r²SCAN's structure, has (+1/0) shallow, under 0.01 eV from the conduction-band bottom by a hydrogen-like model.", "At a charge of +1, it has 1 O at 0.98 Å.", "The defect's own relaxation in HSE06 gained 0.01 eV at +1, 0.01 eV at 0 and 0.02 eV at −1.", "From H₂ gas at 1000 K and 1 bar, whatever else that would form, H⁺ costs −2.54 eV with the Fermi level at the valence-band top.", "These further numbers aren't settled. Another state at a charge of 0 isn't counted, since some of the charge is in a band. If it is counted, then by HSE06's own states, at +1, 0 and −1, (+1/0) lies 0.15 eV inside the conduction band. The energy of so spread an electron depends on the cell. At its one k-point, the perfect crystal's lowest empty level lies 0.39 eV above the conduction-band bottom, and the electron gains up to 0.16 eV by exchange with itself."]}, "run_times": {"this_property": ["Our DFT code, r²SCAN single point (6 atoms, 147 k-points): 3 s on 4 vCPUs (AMD EPYC).", "Our DFT code, HSE06 single point with band energies (6 atoms, 147 k-points, bands at 5 k-points): 23 s on 16 vCPUs (AMD EPYC).", "Our DFT code, r²SCAN single point with band energies (6 atoms, 243 k-points, bands at 4 k-points): 7 s on 4 vCPUs (AMD EPYC).", "Our DFT code, r²SCAN DFPT Γ-point phonons, permittivity and Born charges with their ground state (6 atoms, 200 k-points, further k-points of its own for the field's response): 23 s on 4 vCPUs (Intel Xeon).", "pydefect, finite-size charge corrections, 18 runs: 2 to 3 s each on 4 vCPUs, summing to 40 s.", "Its runs, timed or not, include those on the perfect crystal, and the semilocal search for the defect's structures."]}}